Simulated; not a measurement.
{"formula": "Sr2ZnN2", "space_group": "I4/mmm", "property": "Seebeck coefficient against doping and temperature", "of": {"carriers": "holes"}, "method": {"name": "Boltzmann equation at a constant relaxation time, on r²SCAN's bands with spin–orbit coupling", "program": "The DFT code and BoltzTraP2 26.3.1"}, "notes": ["BoltzTraP2 interpolated the bands from 273 k-points that symmetry leaves distinct, and misses further points near the edges by about 1 meV.", "Each mass is that of one parabolic band with as many holes and the same conductivity or Seebeck coefficient. Those are of the holes alone, and count the undoped crystal's own among them.", "While one sign of carrier conducts, the coefficient depends on how the relaxation time changes with energy, and not on its length. The second set of values has scattering in proportion to the density of states, which in doped crystals missed measurements by more, nearly always falling short, and sometimes had the wrong sign.", "The highest power factor is sought among the dopings of 10¹⁷ to 10²¹ per cm³ that give the coefficient the carriers' own sign, and leave the Fermi level within 0.5 eV of the gap.", "Doping only moves the Fermi level in the static crystal's bands, which is crude at 10²¹ per cm³. Phonon drag and polarons are left out, and whether the crystal can be so doped or so heated isn't calculated.", "The remaining notes are on the crystal's structure and ground state.", "The gap in r²SCAN is typically 20 to 30% too narrow, by our tests."], "caution": "Some of these results are doubtful; see the notes after them.", "values": {"net_doping_per_cm3": [1e+18, 1e+19, 1e+20, 1e+21], "seebeck_coefficient_microvolt_per_K": {"300 K": [608, 411, 226, 73], "600 K": [702, 504, 308, 124], "900 K": [610, 547, 351, 161]}, "seebeck_coefficient_with_scattering_by_density_of_states_microvolt_per_K": {"300 K": [532, 336, 162, 59], "600 K": [650, 453, 261, 97], "900 K": [332, 499, 309, 124]}, "seebeck_coefficient_by_axis_microvolt_per_K": {"a": {"300 K": [609, 412, 226, 73], "600 K": [702, 504, 308, 123], "900 K": [690, 548, 351, 160]}, "c": {"300 K": [517, 320, 144, 135], "600 K": [723, 529, 348, 223], "900 K": [-839, 454, 458, 279]}}, "conductivity_over_relaxation_time_1e18_per_ohm_m_s": {"300 K": [0.024, 0.24, 2.3, 22], "600 K": [0.022, 0.22, 2.2, 21], "900 K": [0.023, 0.2, 2.0, 19]}, "conductivity_over_relaxation_time_by_axis_1e18_per_ohm_m_s": {"a": {"300 K": [0.036, 0.36, 3.5, 32], "600 K": [0.033, 0.33, 3.3, 31], "900 K": [0.033, 0.31, 3.0, 29]}, "c": {"300 K": [0.00035, 0.0034, 0.024, 0.16], "600 K": [0.00022, 0.0022, 0.021, 0.24], "900 K": [0.0036, 0.0032, 0.029, 0.35]}}, "undoped_seebeck_coefficient_microvolt_per_K": {"600 K": -372, "900 K": -196}, "undoped_seebeck_coefficient_with_scattering_by_density_of_states_microvolt_per_K": {"600 K": -837, "900 K": -471}, "undoped_seebeck_coefficient_by_axis_microvolt_per_K": {"a": {"600 K": 170, "900 K": 216}, "c": {"600 K": -1119, "900 K": -854}}, "undoped_conductivity_over_relaxation_time_1e18_per_ohm_m_s": {"600 K": 0.00017, "900 K": 0.013}, "undoped_conductivity_over_relaxation_time_by_axis_1e18_per_ohm_m_s": {"a": {"600 K": 0.00015, "900 K": 0.012}, "c": {"600 K": 0.00021, "900 K": 0.015}}, "undoped_carriers_of_each_sign_per_cm3": {"600 K": 2500000000000000.0, "900 K": 2.4e+17}, "fermi_level_below_the_valence_band_top_eV": {"300 K": [-0.11, -0.05, 0.01, 0.13], "600 K": [-0.29, -0.17, -0.05, 0.12], "900 K": [-0.48, -0.31, -0.13, 0.09]}, "conductivity_mass_in_electron_masses": {"300 K": [1.2, 1.2, 1.2, 1.3], "600 K": [1.3, 1.3, 1.3, 1.4], "900 K": [1.4, 1.4, 1.4, 1.5]}, "seebeck_mass_in_electron_masses": {"300 K": [2.4, 2.4, 2.6, 2.5], "600 K": [2.5, 2.5, 2.5, 2.3], "900 K": [2.4, 2.4, 2.4, 2.3]}, "highest_power_factor_over_relaxation_time_1e10_W_per_m_K2_s": {"300 K": 15, "600 K": 33, "900 K": 50}, "doping_at_that_power_factor_per_cm3": {"300 K": 4e+20, "600 K": 6e+20, "900 K": 9e+20}, "seebeck_coefficient_at_that_power_factor_microvolt_per_K": {"300 K": 132, "600 K": 162, "900 K": 167}, "gap_of_these_bands_eV": 1.11}, "structure": {"cell": {"a": 3.853, "c": 12.773}, "sites": [["Sr", "4e", 0, 0, 0.3415], ["Zn", "2a", 0, 0, 0], ["N", "4e", 0, 0, 0.1425]], "relaxed_in": "r²SCAN", "starting_structure": "a measured one from the Crystallography Open Database"}, "ground_state": {"method": "r²SCAN", "program": "dft", "energy_above_hull_meV_per_atom": 0, "magnetic_order": "none"}, "notes_on_the_results": {"notes": ["The undoped crystal's own electrons and holes change the coefficient by 10 μV/K or more up to 10¹⁸ per cm³ at 900 K, and the second set's often at heavier doping and lower temperature too. Those values hang on the gap, and on giving electrons and holes the same relaxation time. r²SCAN usually makes a gap too narrow. HSE06 gives these bands a gap of 1.64 eV.", "The bands have a gap of 1.11 eV, against a gap of 1.14 eV without spin–orbit coupling.", "Within 0.3 eV of their top, the valence bands have maxima at Γ (one valley) and at Γ (one valley, 0.06 eV lower).", "The undoped values hang on the gap, and the coefficient above all on the assumption that electrons and holes have the same relaxation time. At 600 K they hold only for a perfect crystal, since a real one's defects can outnumber so few carriers. At 600 K the coefficient can be tens of μV/K off, since the sums count no state over 18 kT from the Fermi level. At 300 K the gap is too wide for the sums to give them.", "The values without an axis are for grains of all orientations side by side. It can conduct under 5% as well along c as it does at best, so the coefficient there is of little use, and a few carriers of the other sign can set it."], "on_the_method": {"known_error": "In our only tests with gaps over 1 eV in r²SCAN, on three oxides and TiCoSb, whose gaps reach 2.2 eV, it fell short of all 14 measured coefficients, typically by a third."}}, "run_times": {"this_property": ["r²SCAN+SOC single point with band energies (5 atoms, 100 k-points, bands at 48 k-points): 13 s on 4 vCPUs (AMD EPYC).", "r²SCAN+SOC single point with band energies, 2 runs (5 atoms, 100 k-points): 11 s (bands at 151 k-points) and 13 s (bands at 110 k-points) on 16 vCPUs.", "BoltzTraP2, band interpolation and Boltzmann transport (5 atoms, 6 bands, 273 irreducible k-points): 3 s on 4 vCPUs (AMD EPYC).", "BoltzTraP2, band interpolation and search for valleys (5 atoms, 6 bands, 273 irreducible k-points): 3 s on 4 vCPUs (AMD EPYC).", "Together these used 7.7 vCPU-minutes."]}}